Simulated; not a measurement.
{"material": "amorphous Ta₃₉Ti₂₉B₂₄Nb₈", "family": "amorphous metals", "design": {"base": "Ta", "second": "Ti", "second_percent": 29, "third": "Nb", "third_percent": 8, "fourth": "B", "fourth_percent": 24}, "nominal_atomic_percent": {"B": 24.0, "Nb": 8.0, "Ta": 39.0, "Ti": 29.0}, "method": "One cell of this glass, which learned potentials quenched from the melt and DFT then relaxed. One cell's values scatter about the glass's. So fast a quench leaves more disorder than a real glass has, and the composition may really crystallise or unmix. VASP then calculated the cells in r²SCAN at one k-point, without spin. A cell counts as relaxed if no force is over 0.15 eV/Å. For the moduli, our DFT code relaxed the atoms of this cell further, to a tolerance of 0.01 eV/Å, in r²SCAN at one k-point, at VASP's volume and with spin treated as in VASP. No atom moved by more than 0.03 Å. Our DFT code then relaxed the atoms again under each of six strains, at ±1%. A cell gives no moduli if an atom then moves by over 0.15 Å. One k-point is coarse for a metal, so a finer mesh could move the moduli either way. The moduli are Voigt's averages, an upper bound. Neighbours are counted within the mean of their solid-angle shells (but within 0.4 Å of the sum of their covalent radii for a pair of B or P with B, Si, P or Ge), and their means are over the atoms. The mean bond length is over all those pairs. The check against measurements used each kind of bond's median instead, and not this mean. The formation energy is from the elements' crystals and molecules, whose runs had their own cutoff and k-meshes, with no correction.", "check_against_measurements": {"summary": "Against measurements on amorphous metals, this method's mean error, and its root-mean-square error in a change, were: density 3% high and 9% (31 cases); Young's modulus 9% low and 17% (58 cases, and 2 with no value). Over amorphous materials of all sorts, they were 1% high and 2% for 50 bond lengths, and 1% high and 13% for 53 coordination numbers. No formation energy or thermal conductivity was compared. Magnetisations were compared almost only for alloys rich in Fe, Co and Ni. The spins start parallel, so a dilute alloy can keep a moment here and really be no ferromagnet, as Co₄₅Y₅₅ did, with 0.12 T. Moduli for which DFT relaxed the atoms under strain, as here, weren't compared with measurements. In those that were, a learned potential proposed how the atoms shift, which relaxes them less fully, and so gives stiffer values. So this record's method is probably further below measured moduli, on average, than that comparison shows.", "properties": {"density": {"bar": "missed, with an error in a change of 9%, against a bar of 5.5% and 80% for predicting no change", "least_change_taken_as_resolved": "10%"}, "Young's modulus": {"bar": "unchecked", "least_change_taken_as_resolved": "22%"}}}, "atoms_in_the_cell": {"B": 24, "Nb": 8, "Ta": 40, "Ti": 29}, "density_g_per_cm3": 10.507, "youngs_modulus_gpa": 145.049, "mean_coordination": 11.802, "mean_bond_length_angstrom": 2.796, "formation_energy_ev_per_atom": -0.137, "bulk_modulus_gpa": 169.625, "shear_modulus_gpa": 53.426, "failures": [], "structure_from_the_learned_potential": {"cubic_cell_side_angstrom": 11.554, "positions_angstrom": {"B": [[9.174, 10.564, 11.163], [1.11, 0.838, 6.123], [6.39, 4.005, 11.403], [10.607, 10.322, 7.795], [4.692, 10.058, 5.993], [4.236, 11.216, 0.069], [1.073, 3.874, 5.395], [5.262, 11.364, 4.864], [10.81, 4.701, 1.523], [11.437, 6.404, 1.378], [1.026, 9.173, 2.534], [4.052, 10.747, 7.763], [7.464, 11.012, 11.084], [8.419, 4.638, 7.152], [11.302, 1.132, 0.111], [11.438, 7.92, 2.26], [4.197, 1.27, 10.888], [7.929, 5.074, 3.375], [8.03, 9.309, 11.104], [2.153, 7.567, 9.478], [10.603, 6.42, 5.557], [7.713, 2.889, 11.404], [9.173, 1.96, 5.098], [7.427, 9.275, 6.825]], "Nb": [[5.688, 9.29, 11.546], [7.482, 7.115, 7.956], [3.507, 4.134, 8.532], [1.175, 5.429, 9.381], [2.369, 2.28, 4.191], [1.845, 0.105, 11.151], [8.407, 5.082, 0.955], [0.808, 4.922, 3.467]], "Ta": [[0.849, 8.026, 11.368], [5.611, 11.382, 9.619], [9.006, 1.102, 0.891], [0.186, 10.401, 5.71], [1.369, 4.844, 0.462], [1.486, 2.723, 7.202], [0.507, 2.384, 1.799], [1.121, 5.772, 6.651], [7.3, 3.489, 5.046], [3.945, 3.631, 11.286], [1.129, 2.428, 10.075], [1.357, 11.175, 8.167], [3.226, 9.58, 9.745], [6.136, 1.116, 0.568], [9.578, 8.055, 0.862], [9.989, 9.24, 3.565], [9.985, 6.266, 3.298], [2.202, 7.153, 2.147], [6.972, 9.734, 4.559], [8.093, 4.402, 9.516], [6.556, 3.393, 2.184], [10.068, 6.217, 7.851], [3.495, 4.515, 2.433], [2.795, 8.951, 6.718], [3.527, 4.269, 5.635], [0.695, 7.904, 4.624], [7.524, 7.408, 2.753], [5.682, 5.506, 4.011], [10.233, 3.237, 11.262], [10.236, 4.106, 5.746], [5.595, 5.659, 9.779], [7.296, 0.919, 3.802], [7.88, 10.236, 1.776], [5.591, 5.91, 1.022], [4.9, 8.038, 2.606], [3.679, 6.733, 7.93], [3.162, 6.732, 4.727], [9.528, 3.252, 3.022], [5.854, 2.628, 9.44], [9.656, 8.563, 6.447]], "Ti": [[4.986, 2.255, 6.642], [5.506, 7.768, 5.756], [8.225, 1.319, 9.772], [5.45, 8.926, 8.25], [10.469, 3.581, 8.483], [4.847, 2.057, 3.841], [8.889, 11.176, 6.048], [10.672, 0.141, 9.829], [6.258, 11.42, 6.947], [2.876, 9.684, 1.151], [8.103, 10.137, 8.848], [10.087, 8.765, 9.777], [6.045, 4.786, 7.169], [3.182, 0.19, 5.807], [3.321, 1.479, 1.484], [9.955, 0.354, 3.381], [10.65, 1.199, 7.191], [10.413, 5.966, 10.744], [3.201, 9.475, 4.031], [7.989, 2.328, 7.284], [0.565, 8.36, 8.121], [5.02, 10.944, 2.516], [11.082, 10.453, 1.075], [1.321, 11.37, 3.143], [7.741, 7.19, 10.609], [11.481, 1.975, 4.636], [8.147, 6.272, 5.456], [3.433, 1.299, 8.728], [3.472, 6.876, 11.132]]}}, "structure_relaxed_by_dft": {"cubic_cell_side_angstrom": 11.502, "positions_angstrom": {"B": [[9.145, 10.522, 11.056], [1.128, 0.871, 6.234], [6.359, 3.951, 11.392], [10.543, 10.287, 7.702], [4.702, 10.046, 5.994], [4.257, 11.152, 0.092], [1.07, 3.843, 5.369], [5.235, 11.288, 4.837], [10.746, 4.67, 1.49], [11.428, 6.335, 1.357], [1.048, 9.11, 2.415], [4.11, 10.703, 7.712], [7.427, 10.95, 11.004], [8.392, 4.645, 7.204], [11.306, 1.057, 0.138], [11.416, 7.856, 2.186], [4.162, 1.272, 10.87], [7.857, 5.045, 3.335], [8.012, 9.267, 10.985], [2.144, 7.599, 9.286], [10.569, 6.397, 5.521], [7.713, 2.858, 11.474], [9.104, 1.997, 5.106], [7.4, 9.326, 6.82]], "Nb": [[5.696, 9.204, 11.456], [7.444, 7.125, 7.788], [3.46, 4.168, 8.681], [1.107, 5.528, 9.291], [2.273, 2.178, 4.205], [1.893, 0.119, 11.02], [8.291, 5.093, 0.929], [0.812, 4.86, 3.417]], "Ta": [[0.868, 7.943, 11.271], [5.548, 11.357, 9.587], [9.006, 1.001, 0.907], [0.302, 10.421, 5.614], [1.41, 4.789, 0.403], [1.421, 2.771, 7.218], [0.527, 2.412, 1.764], [1.082, 5.75, 6.592], [7.183, 3.416, 4.999], [3.986, 3.61, 11.366], [1.052, 2.416, 10.03], [1.295, 11.101, 8.188], [3.239, 9.531, 9.657], [6.136, 1.095, 0.58], [9.508, 7.948, 0.858], [9.993, 9.276, 3.403], [9.955, 6.244, 3.279], [2.227, 7.072, 2.156], [6.994, 9.715, 4.591], [8.046, 4.36, 9.541], [6.462, 3.342, 2.208], [10.004, 6.249, 7.865], [3.518, 4.403, 2.495], [2.82, 8.97, 6.693], [3.46, 4.234, 5.696], [0.668, 7.898, 4.543], [7.491, 7.432, 2.847], [5.626, 5.516, 4.09], [10.135, 3.145, 11.266], [10.198, 4.091, 5.762], [5.63, 5.66, 9.834], [7.264, 0.871, 3.826], [7.839, 10.152, 1.732], [5.621, 5.911, 1.076], [4.853, 8.018, 2.621], [3.673, 6.677, 7.84], [3.088, 6.74, 4.75], [9.45, 3.255, 3.015], [5.778, 2.655, 9.426], [9.614, 8.5, 6.245]], "Ti": [[4.952, 2.298, 6.681], [5.463, 7.775, 5.703], [8.159, 1.316, 9.762], [5.465, 8.901, 8.207], [10.378, 3.53, 8.5], [4.747, 1.957, 3.896], [8.861, 11.102, 6.064], [10.594, 0.159, 9.763], [6.264, 11.46, 6.915], [2.915, 9.579, 1.085], [8.108, 10.145, 8.787], [10.079, 8.718, 9.73], [6.011, 4.743, 7.23], [3.199, 0.224, 5.848], [3.303, 1.375, 1.49], [9.939, 0.409, 3.47], [10.554, 1.222, 7.17], [10.339, 5.898, 10.686], [3.16, 9.519, 4.008], [7.942, 2.375, 7.303], [0.539, 8.33, 7.918], [5.045, 10.848, 2.46], [11.07, 10.325, 0.921], [1.204, 11.284, 2.971], [7.805, 7.159, 10.423], [11.393, 1.976, 4.64], [8.121, 6.138, 5.409], [3.381, 1.299, 8.672], [3.461, 6.84, 11.019]]}}, "run_times": ["melt and quench on the learned potential PET-MAD-S 1.6, 6 runs (99 to 101 atoms): 6,652 to 7,717 s each on 4 vCPUs (AMD EPYC).", "tight r²SCAN relaxation in our DFT code, 6 runs (99 to 101 atoms): 30 to 141 s each on 16 vCPUs (AMD EPYC, Intel Xeon).", "r²SCAN relaxations in our DFT code at a strain of each sign, 26 runs (99 to 101 atoms): 68 to 256 s each on 16 vCPUs (AMD EPYC, Intel Xeon)."]}